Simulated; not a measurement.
{"formula": "Sr2HgP2", "space_group": "Cmc2_1", "property": "relaxed structure and formation energy", "method": {"name": "r²SCAN+rVV10", "program": "our DFT code"}, "notes": ["A learned potential took the relaxation's first steps, and DFT finished it. No distortion of lower symmetry was looked for, except any that an order of spins or orbitals brings, so the crystal may be unstable against one.", "The values with spin–orbit coupling rest on a further run, with no atom moved. All the others leave it out. In our tests on six compounds, our DFT code and VASP differed by 0.01 eV per atom on average in the coupling's effect on the formation energy.", "The hull is built from a list of measured and predicted phases of these elements, in the same method. Most of those were relaxed by a learned potential and then loosely by DFT, which in a few left the potential's cell as it was.", "A label such as Sr1 counts that element's sites, in the structure's order.", "Our list of phases has no other structure of this formula, so none was compared.", "Without spin–orbit coupling, a narrow gap in r²SCAN+rVV10 of a compound of Sb, Te, Hg or Tl can be too wide as well as too narrow."], "values": {"formation_energy_eV_per_atom": -1.013, "energy_above_hull_meV_per_atom": 0, "cohesive_energy_eV_per_atom": 3.36, "band_gap_eV": 0.71, "gap_is_direct": true, "least_direct_gap_eV": 0.71, "density_g_per_cm3": 5.47, "volume_Å3_per_atom": 26.57, "magnetic_order": "none", "formation_energy_with_spin_orbit_eV_per_atom": -1.029, "band_gap_with_spin_orbit_eV": 0.72, "least_direct_gap_with_spin_orbit_eV": 0.72, "dimensions_of_bonding": 3, "is_polar": true, "nearest_neighbours_Å": {"Hg–P": 2.61, "Sr–P": 2.98}, "neighbours": {"Sr1": "5 P (1 at 2.98, 2 at 3.10 and 2 at 3.11 Å) and 2 Hg at 3.30 Å", "Sr2": "5 P (2 at 3.04, 1 at 3.05 and 2 at 3.18 Å) [SrP₅ square pyramid]", "Hg": "4 P (2 at 2.61, 1 at 2.74 and 1 at 2.87 Å) and 2 Sr at 3.30 Å [HgP₄ tetrahedron, uneven bonds, angles 99 to 112°]", "P1": "2 Hg at 2.61 Å (112° apart) and 4 Sr (1 at 2.98, 2 at 3.04 and 1 at 3.05 Å)", "P2": "2 Hg at 2.74 and 2.87 Å and 6 Sr (2 at 3.10, 2 at 3.11 and 2 at 3.18 Å)"}, "shortest_distances_of_other_pairs_Å": {"Sr–Sr": 3.78}, "lowest_mixture_of_other_formulas": [{"formula": "SrP", "space_group": "P-62m", "share_of_atoms": 0.48, "formation_energy_eV_per_atom": -1.258, "structure_is_from": "the Materials Project"}, {"formula": "Sr3P4", "space_group": "Fdd2", "share_of_atoms": 0.28, "formation_energy_eV_per_atom": -1.16, "structure_is_from": "the Materials Project"}, {"formula": "SrHg5", "space_group": "C2/m", "share_of_atoms": 0.24, "formation_energy_eV_per_atom": -0.35, "structure_is_from": "Alexandria"}], "energy_above_that_mixture_meV_per_atom": -1}, "structure": {"cell": {"a": 4.327, "b": 16.539, "c": 7.426}, "sites": [["Sr", "4a", 0, 0.0344, 0], ["Sr", "4a", 0, 0.2028, 0.3446], ["Hg", "4a", 0, 0.4013, 0.1553], ["P", "4a", 0, 0.1755, 0.751], ["P", "4a", 0, 0.4366, 0.7945]], "relaxed_in": "r²SCAN+rVV10", "before_relaxation": {"source": "a calculated one from the Open Quantum Materials Database", "space_group": "Cmc2_1", "cell": {"a": 4.36, "b": 16.599, "c": 7.55}, "sites": [["Sr", "4a", 0, 0.0364, 0], ["Sr", "4a", 0, 0.2026, 0.3511], ["Hg", "4a", 0, 0.4021, 0.158], ["P", "4a", 0, 0.1768, 0.7506], ["P", "4a", 0, 0.4366, 0.7961]]}}, "notes_on_the_results": {"notes": ["Through its 5 P, Sr1 shares edges with 6 Sr and 4 Hg, and corners with 11 Sr (Sr–P–Sr 112 to 143°) and 2 Hg. Through its 5 P, Sr2 shares edges with 4 Sr and 3 Hg, and corners with 11 Sr (Sr–P–Sr 97 to 143°) and 4 Hg. Through its 4 P, Hg shares edges with 7 Sr, and corners with 6 Sr and 4 Hg (Hg–P–Hg 112 to 123°).", "The formation energy is relative to fcc Sr (ferromagnetic in r²SCAN+rVV10, unlike the real metal; the moments lower that metal by about 8 meV per Sr atom), solid Hg and black P (measured enthalpies usually start from red P or else from white P, which lies higher).", "No moments survive from a start with parallel spins.", "The band gap is direct, at Γ."], "on_the_method": {"known_error": "On compounds with a large volume per atom in our tests, it missed measured formation enthalpies by 0.06 eV per atom and volumes by 1.7% on average. Its competing phases and elements may have used any of our builds. Put on one zero, their energies agreed within 0.13 meV per atom in nine of ten, but about one magnetic run in fifty ended in another state."}}, "run_times": {"relaxation_and_ground_state": ["The learned potential PET-MAD, first guess at the structure, which DFT may not use (10 atoms): 11 s on 4 vCPUs (AMD EPYC).", "Our DFT code, r²SCAN+rVV10 single point, 4 runs (10 atoms): from 23 s (160 k-points) to 34 s (192 k-points) on 4 vCPUs (Intel Xeon), summing to 1.9 min.", "Our DFT code, r²SCAN+rVV10 relaxation (10 atoms, 80 k-points, 6 steps): 7 s on 16 vCPUs (AMD EPYC).", "Our DFT code, r²SCAN+rVV10 single point with band energies (10 atoms, 120 k-points, bands at 98 k-points): 27 s on 16 vCPUs (Intel Xeon).", "Our DFT code, r²SCAN+rVV10 single point with band energies (10 atoms, 120 k-points, bands at 4 k-points): 22 s on 4 vCPUs (Intel Xeon).", "Our DFT code, r²SCAN+rVV10+SOC single point with band energies (10 atoms, 48 k-points, bands at 10 k-points): 17 s on 16 vCPUs (Intel Xeon).", "Together these used 23 vCPU-minutes."]}}